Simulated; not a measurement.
{"formula": "La3Cu2Sn3", "space_group": "Cmcm", "property": "electric field gradients and quadrupole couplings", "method": {"name": "r²SCAN", "program": "dft", "known_error": "In our tests on 74 crystals, none a known magnet or with a U, 83 quadrupole couplings lay typically 10% from the measured ones, but small ones can be far off, and in four salts with nearly degenerate d orbitals Fe's Mössbauer splittings were mostly 1.6 to 3 times too large."}, "notes": ["The gradients are for atoms at rest. Vzz is the tensor's principal value of largest size. A coupling is the size of eQVzz/h, for the isotope's tabulated quadrupole moment Q (Stone, IAEA, INDC(NDS)-0833, 2021). A site's number counts its element's sites in the structure's order.", "Spin–orbit coupling is left out, which can move the gradients at and beside Sn. In our tests it moved some heavy elements' by next to nothing, and Bi's in Bi₂Se₃ by over half.", "The gradients are those of the magnetic state, whose order, uneven filling of the orbitals or slight distortion can give a site a gradient or an asymmetry that the structure's symmetry forbids. Where it makes a site's atoms differ, the largest is given. An NQR line leaves out the hyperfine field of that order, which would split it.", "The remaining notes are on the crystal's structure and ground state.", "r²SCAN can give a metal moments that are too large, or that the real one lacks, and can choose the wrong order."], "caution": "Some of these results are doubtful; see the notes after them.", "values": {"sites": {"La1": {"Vzz_1e21_V_per_m2": 3.67, "asymmetry": 0.1, "isotope": "139La", "quadrupole_coupling_size_MHz": 18.3, "highest_NQR_line_MHz": 3.92}, "La2": {"Vzz_1e21_V_per_m2": 5.95, "asymmetry": 0.24, "isotope": "139La", "quadrupole_coupling_size_MHz": 29.6, "highest_NQR_line_MHz": 6.31}, "Cu": {"Vzz_1e21_V_per_m2": 0.85, "asymmetry": 0.67, "Vzz_axis": "towards a neighbouring Sn", "isotope": "63Cu", "quadrupole_coupling_size_MHz": 4.5, "highest_NQR_line_MHz": 2.41}, "Sn1": {"Vzz_1e21_V_per_m2": 9.32, "asymmetry": 0.85}, "Sn2": {"Vzz_1e21_V_per_m2": 18.4, "asymmetry": 0.24}}}, "structure": {"cell": {"a": 4.625, "b": 11.502, "c": 15.64}, "sites": [["La", "4c", 0, 0.1259, 0.25], ["La", "8f", 0, 0.4123, 0.1118], ["Cu", "8f", 0, 0.2904, 0.5964], ["Sn", "4c", 0, 0.8271, 0.25], ["Sn", "8f", 0, 0.1242, 0.0383]], "relaxed_in": "r²SCAN", "starting_structure": "a calculated one from the Alexandria database"}, "ground_state": {"method": "r²SCAN", "program": "dft", "energy_above_hull_meV_per_atom": 49, "magnetic_order": "antiferromagnetic", "kind_of_order_is_decided_in_this_method": false}, "notes_on_the_results": {"notes": ["By Löwdin's projections, Cu's d orbitals hold 9.73 electrons, and dxy + dx²−y² − (dxz + dyz)/2 − dz² is −0.02, with z along the axis of Vzz. These counts move charge from anions to cations, so they compare only between sites with like neighbours, and to about 0.03 electron. A positive imbalance makes Vzz more positive, but uneven p orbitals, which aren't counted, often outweigh it.", "At La1, La2, Sn1 and Sn2, a coarser mesh of k-points may change the gradient by up to a quarter, or by 0.04 × 10²¹ V/m² where it is small.", "Where the asymmetry is near 1, Vzz's sign and axis say little.", "The remaining notes are on the crystal's structure and ground state.", "The magnetic order is undecided, since the lowest states are too close to rank with confidence."]}, "run_times": {"this_property": ["r²SCAN single point with electric field gradients, 2 runs (16 atoms, spin-polarised): 4.3 min (288 k-points) and 7.1 min (480 k-points) on 16 vCPUs (Intel Xeon).", "r²SCAN single point (16 atoms, 288 k-points, spin-polarised): 8.5 min on 16 vCPUs (Intel Xeon).", "Together these used 5.3 vCPU-hours."]}}